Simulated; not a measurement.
{"formula": "SrPdPtAl2", "space_group": "P4/nmm", "property": "plasma frequency and Fermi velocity", "method": {"name": "r²SCAN", "program": "The DFT code and BoltzTraP2 26.3.1", "known_error": "In our tests on 28 metals, its plasma frequencies missed the measured ones by 13% in the median and were mostly too high, most of all in the magnets Fe and FeSn, at 1.7 and 2.6 times the measured."}, "notes": ["BoltzTraP2 interpolated the bands from 115 irreducible k-points. The sums over the Fermi surface are at 300 K, without spin–orbit coupling. The plasma frequency is Drude's, unscreened. All electrons are taken to have one mean free path λ, which isn't calculated. Correlations that make electrons heavier are left out."], "structure": {"origin_choice": 2, "cell": {"a": 4.438, "c": 10.057}, "sites": [["Sr", "2c", 0.25, 0.25, 0.2449], ["Pd", "2a", 0.75, 0.25, 0], ["Pt", "2c", 0.25, 0.25, 0.6285], ["Al", "2b", 0.75, 0.25, 0.5], ["Al", "2c", 0.25, 0.25, 0.8806]], "relaxed_in": "r²SCAN", "starting_structure": "a calculated one from the Open Quantum Materials Database"}, "values": {"plasma_frequency_eV": 4.83, "rms_fermi_velocity_1e5_m_per_s": 6.24, "resistivity_times_mean_free_path_1e-16_ohm_m2": 13.8, "lowest_plasma_frequency_eV": 3.47, "highest_plasma_frequency_eV": 5.38, "resistivity_times_mean_free_path_along_best_axis_1e-16_ohm_m2": 10.8, "resistivity_times_mean_free_path_along_worst_axis_1e-16_ohm_m2": 30.7}, "ground_state": {"method": "r²SCAN", "program": "dft", "energy_above_hull_meV_per_atom": 0, "magnetic_order": "none"}, "notes_on_the_results": {"notes": ["The plasma frequency is 5.38 eV in the ab plane and 3.47 along c, with a root mean square of 4.83. On their own k-mesh, these sums have 0.45 states per eV and atom at the Fermi level.", "The resistivity times λ is 10.8 × 10⁻¹⁶ Ω m² in the ab plane and 30.7 along c, with a harmonic mean of 13.8."]}, "run_times": {"this_property": ["r²SCAN single point with band energies (10 atoms, 256 k-points, bands at 50 k-points): 30 s on 4 vCPUs (AMD EPYC).", "r²SCAN single point with band energies, 2 runs (10 atoms, 256 k-points): 13 s (bands at 115 k-points) and 18 s (bands at 320 k-points) on 16 vCPUs (AMD EPYC).", "BoltzTraP2, band interpolation and Boltzmann transport, 2 runs (10 atoms, 10 bands): 8 s (50 irreducible k-points) and 8 s (115 irreducible k-points) on 4 vCPUs (AMD EPYC).", "Together these used 11 vCPU-minutes."]}}